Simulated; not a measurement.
{"formula": "K3AgF4", "space_group": "I4/mmm", "property": "orbital make-up of the electronic states", "method": {"name": "r²SCAN, with Löwdin's projections of the states", "program": "our DFT code", "known_error": "In our tests on 61 crystals, our DFT code and VASP agreed within 0.05 eV on a centre and 1 point on a share nine times in ten, but another choice of orbitals often changes a share by 10 to 60% of itself, and typically moves a centre by 0.1 eV, or by 0.3 for an early metal's d and 0.7 for a metal's p."}, "notes": ["Our DFT code projects the states on free atoms' orbitals, made orthogonal by Löwdin's method, and our own script averages over energy, so counts and shares are approximate.", "A shell's centre is the mean energy of the middle 80% of its filled states, over all its element's atoms, and its marks are the means around their 10% and 90% points. Its count includes its share of the bonds, so a formally empty shell has one too.", "What a shell has below the lowest energy that is counted, as in the 2s bands of N, O and F, is left out, so its count can be short.", "Energies are from the valence-band top, and states are counted down to −12 eV, or −17 for K 3p. A shell may have gaps between its marks, so its centre is a mean and needn't be a level. Weight in a distant band can pull a mark far out, and the centre too.", "The shares of the highest filled and the lowest empty state are means over any states that are degenerate with them. Those within 0.3 eV can differ, since a flatter band nearby can outweigh that state.", "The remaining notes are on the crystal's structure and ground state.", "r²SCAN puts Cu's and Ag's filled d levels too high, so such a compound's gap is typically 1 to 2 eV too narrow, and can close."], "caution": "Some of these results are doubtful; see the notes after them.", "values": {"filled_shells": {"K 3p": {"electrons_per_atom": 6.0, "centre_eV": -11.73, "lower_mark_eV": -12.0, "upper_mark_eV": -11.5}, "Ag 4d": {"electrons_per_atom": 10.0, "centre_eV": -1.2, "lower_mark_eV": -3.1, "upper_mark_eV": -0.2}, "F 2p": {"electrons_per_atom": 5.8, "centre_eV": -2.8, "lower_mark_eV": -3.4, "upper_mark_eV": -2.0}}, "shares_within_0.3_eV_of_the_valence_band_top_percent": {"Ag 4d": 69, "F 2p": 29, "the rest": 1}, "shares_within_0.3_eV_of_the_conduction_band_bottom_percent": {"F 2p": 5, "Ag 4d": 1, "the rest": 94}, "shares_of_the_highest_filled_state_percent": {"Ag 4d": 69, "F 2p": 31, "the rest": 1}, "shares_of_the_lowest_empty_state_percent": {"F 2p": 4, "Ag 4d": 1, "the rest": 95}}, "structure": {"cell": {"a": 5.236, "c": 10.306}, "sites": [["K", "2a", 0, 0, 0], ["K", "4d", 0, 0.5, 0.25], ["Ag", "2b", 0, 0, 0.5], ["F", "4c", 0, 0.5, 0], ["F", "4e", 0, 0, 0.268]], "relaxed_in": "r²SCAN", "starting_structure": "a calculated one from the Alexandria database"}, "ground_state": {"method": "r²SCAN", "program": "our DFT code", "energy_above_hull_meV_per_atom": 23, "magnetic_order": "none"}, "notes_on_the_results": {"notes": ["The highest energy at which K 3p holds most of the states is −11.46 eV, and the next band begins 7.60 eV above that.", "The rest of the states lies in shells that aren't named, such as most elements' outer s, or in no orbital, as between the atoms. At the conduction-band bottom it is so large that the named shells are a poor description. Most metals' empty p shells aren't projected on, so their neighbours' counts and shares take in part of that weight."]}, "run_times": {"this_property": ["Our DFT code, r²SCAN single point with density of states (8 atoms, 6×6×6 k-mesh, 12×12×12 k-mesh for the density of states): 12 s on 16 vCPUs (Intel Xeon)."]}}